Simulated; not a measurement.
{"formula": "RbTmO2", "space_group": "R-3m", "property": "point defect", "of": {"defect": "Rb on Tm's site"}, "method": {"name": "HSE06 supercell at one k-point, with the atoms held where r²SCAN left them after a search in PBEsol, and corrected for its size", "program": "VASP 6.6.1, with our DFT code for the band gap and the permittivities, and pydefect 0.10.1 for the correction", "known_error": "This sort of defect wasn't checked systematically, but donors' levels deeper than 0.1 eV were 0.3 eV from measured ones on average, and anion vacancies' 0.5 eV; it binds localised holes less deeply than our study in r²SCAN, by up to 2 eV in the widest gaps."}, "notes": ["Charges from 0 to −2 were calculated, in a supercell of 48 atoms whose images lie 9.6 Å apart. There, at one mean-value k-point, away from Γ, VASP relaxed eight defect structures with PBEsol, and then, with r²SCAN, the best at each charge that the defect held. A relaxation stops, often at its first step in the second functional, once it is predicted to gain under 4 meV more in the first or 8 meV in the second, and that gain is counted. One that runs out of steps may have up to 50 meV left. The size correction (after Kumagai and Oba) uses a static permittivity of 9.8 to 15.9 by axis.", "Only the nearest neighbours are listed, so longer bonds may be left out.", "The remaining notes are on the crystal's structure and ground state.", "Tm is calculated as trivalent, with its 4f electrons held in the core, so their moment and levels are left out. Its PAW file is pslibrary's, regenerated with an added f projector that was set by agreement with VASP.", "Tm's empty 4f level may really lie below the conduction band, and narrow the gap.", "The gap in r²SCAN is usually too narrow, unless a real 4f level lies inside it."], "caution": "Some of these results are doubtful; see the notes after them.", "structure": {"cell": {"a": 3.413, "c": 19.455}, "sites": [["Rb", "3a", 0, 0, 0], ["Tm", "3b", 0, 0, 0.5], ["O", "6c", 0, 0, 0.2244]], "relaxed_in": "r²SCAN", "starting_structure": "a measured one from the Crystallography Open Database"}, "values": {"host_band_gap_eV": 5.16, "stable_charges": [0, -1, -2], "further_charges_may_be_stable": true, "transition_levels": [{"charges": "0/-1", "above_valence_band_eV": null, "below_conduction_band_eV": null}, {"charges": "-1/-2", "above_valence_band_eV": 1.23, "below_conduction_band_eV": 3.93}]}, "ground_state": {"method": "r²SCAN", "program": "our DFT code", "energy_above_hull_meV_per_atom": 0, "magnetic_order_without_4f_moments": "none"}, "notes_on_the_results": {"notes": ["VASP then ran HSE06 on three of the defect's structures and on the perfect cell, with the atoms held. Those are the states that were stable in r²SCAN or might become so, and the hybrid hasn't tested any other charge. The valence-band top is the perfect cell's highest level, moved by r²SCAN's step from its k-point to the true top, and the gap of 5.2 eV is HSE06's by our DFT code. The 4f electrons of Tm are held in the core, so any band edge, level or trapping that they would bring is left out.", "As the Fermi level rises through the gap, the defect's charge goes from 0 to −1, then −2. (0/−1) isn't settled: at a charge of 0, a further hole may well be held like the one before it, but this method can't show by how much. (−1/−2) lies 1.23 eV above the valence-band top and 3.93 eV below the conduction-band bottom. It isn't known whether the defect can turn positive.", "Counting from the valence-band top, the study from r²SCAN's energies, in the same gap, has (0/−1) not settled; (−1/−2) at 1.74 eV. That study's energy at a charge of −1 isn't plain r²SCAN's, whose self-interaction tends to spread a carrier. The trapped hole's energy is taken from its orbital, as calculated in the same structure without that carrier.", "At a charge of −2, it has 6 O at 2.64 Å, where Tm had 6 O at 2.27 Å. At a charge of −1, with one unpaired electron and 74% of the atoms' spin on one O, it has 6 O at 2.55 to 2.67 Å, where Tm had 6 O at 2.27 Å.", "With self-interaction taken out, the study in r²SCAN traps a hole 1.74 eV from the valence-band top, at a charge of −1. Methods can differ by half an eV or more on such a carrier, even on one structure.", "HSE06 often makes so wide a gap too narrow, by a few tenths of an eV or, in the widest, by over 2 eV, so levels may lie further from one edge or both than is given, and one just inside the true gap may be missed.", "Another form of this crystal is 2 meV per atom lower, so this one may be unstable to a distortion that this supercell can't hold."]}, "run_times": {"this_property": ["Our DFT code, r²SCAN single point (4 atoms, 196 k-points): 5 s on 4 vCPUs (Intel Xeon).", "Our DFT code, HSE06 single point with band energies (4 atoms, 100 k-points, bands at 1 k-point): 30 s on 16 vCPUs (Intel Xeon).", "Our DFT code, r²SCAN single point with band energies (4 atoms, 432 k-points, bands at 4 k-points): 6 s on 4 vCPUs (Intel Xeon).", "Our DFT code, r²SCAN DFPT Γ-point phonons, permittivity and Born charges with their ground state (4 atoms, 196 k-points, 256-point k-mesh for the field's response in a reduced basis, 672-point k-mesh for the sum of the electric susceptibility): 2.7 min on 4 vCPUs (Intel Xeon).", "pydefect, finite-size charge corrections, 16 runs: 2 to 4 s each on 4 vCPUs, summing to 39 s.", "Its runs, timed or not, include those on the perfect crystal, and the semilocal search for the defect's structures."]}}